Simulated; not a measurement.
{"formula": "RbLi3Te2", "space_group": "C2/m", "property": "band gap", "method": {"name": "HSE06, without phonons or spin–orbit coupling, but for the values that name the coupling", "program": "dft", "known_error": "In our tests on 150 semiconductors to which it gave 1 to 4 eV, HSE06 missed the measured gap by 0.3 eV on average, and was up to about 1 eV too narrow in ionic ones."}, "notes": ["HSE06's band edges were sought on its k-mesh, at points where the ground state's bands lie at or near their edges, and where its own levels pointed to a narrower gap. So a place that symmetry doesn't fix is usually taken from those bands, and is only rough.", "The change that spin–orbit coupling makes to the gap is from HSE06 made self-consistent with it.", "In our tests on 16 gaps under 4 eV, HSE06 with the coupling was 0.2 eV narrower than measured on average, and it can be 1 eV narrower in an ionic crystal.", "Coordinates of k are in the reciprocal axes of the conventional cell."], "values": {"band_gap_eV": 3.21, "gap_type": "indirect", "valence_top_at": "near k = (0, 0.06, 0)", "conduction_bottom_at": "near k = (1, 0.43, 0)", "least_direct_gap_eV": 3.29, "least_direct_gap_at": "Γ", "band_gap_with_spin_orbit_eV": 3.02, "least_direct_gap_with_spin_orbit_eV": 3.1}, "structure": {"cell": {"a": 17.888, "b": 4.656, "c": 8.915, "beta": 114.41}, "sites": [["Rb", "4i", 0.1302, 0, 0.0418], ["Li", "4i", 0.0657, 0, 0.401], ["Li", "4i", 0.3091, 0, 0.5333], ["Li", "4i", 0.4031, 0, 0.3653], ["Te", "4i", 0.2016, 0, 0.6826], ["Te", "4i", 0.4761, 0, 0.7427]], "relaxed_in": "r²SCAN+rVV10", "starting_structure": "a calculated one, made by putting other elements into a structure from the Materials Project or the Crystallography Open Database and relaxing it with the learned potential PET-OMat"}, "ground_state": {"method": "r²SCAN+rVV10", "program": "dft", "energy_above_hull_meV_per_atom": 39, "band_gap_eV": 2.89, "band_gap_with_spin_orbit_eV": 2.73, "magnetic_order": "none"}, "run_times": {"this_property": ["HSE06 single point with band energies, 2 runs (12 atoms): 12 s (15 k-points, bands at 2 k-points) and 28 s (36 k-points, bands at 9 k-points) on 16 vCPUs (Intel Xeon).", "HSE06+SOC single point with band energies (12 atoms, 15 k-points, bands at 2 k-points): 1.8 min on 16 vCPUs (Intel Xeon).", "Together these used 39 vCPU-minutes."]}}